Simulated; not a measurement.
{"formula": "BaSr2LaIr", "space_group": "P4/mmm", "property": "relaxed structure and formation energy", "method": {"name": "r²SCAN", "program": "our DFT code", "known_error": "On alloys and other crystals with few anions or none in our tests, it missed measured formation enthalpies by 0.05 eV per atom and volumes by 1.5% on average. Its competing phases and elements may have used any of our builds. Put on one zero, their energies agreed within 0.13 meV per atom in nine of ten, but about one magnetic run in fifty ended in another state."}, "notes": ["A learned potential took the relaxation's first steps, and DFT finished it. No distortion of lower symmetry was looked for, except any that an order of spins or orbitals brings, so the crystal may be unstable against one.", "The values with spin–orbit coupling rest on a further run, with no atom moved and the spins started along c. All the others leave it out. In our tests on six compounds, our DFT code and VASP differed by 0.01 eV per atom on average in the coupling's effect on the formation energy.", "The hull is built from a list of measured and predicted phases of these elements, in the same method. Most of those were relaxed by a learned potential and then loosely by DFT, which in a few left the potential's cell as it was.", "In our tests the cohesive energies of 22 transition metals missed by 0.4 eV per atom on average, and a compound carries its elements' errors in proportion.", "The states at the Fermi level are averaged over about 0.1 eV.", "Our list of phases has no other structure of this formula, so none was compared."], "caution": "Some of these results are doubtful; see the notes after them.", "values": {"formation_energy_eV_per_atom": -0.241, "energy_above_hull_meV_per_atom": 87, "cohesive_energy_eV_per_atom": 3.58, "band_gap_eV": 0.0, "states_at_fermi_level_per_eV_per_atom": 0.74, "unenhanced_sommerfeld_coefficient_mJ_per_K2_per_mol_of_atoms": 1.74, "density_g_per_cm3": 5.04, "volume_Å3_per_atom": 42.41, "magnetic_order": "antiferromagnetic", "kind_of_order_is_decided_in_this_method": true, "net_moment_μB_per_formula_unit": 0.0, "formation_energy_with_spin_orbit_eV_per_atom": -0.222, "band_gap_with_spin_orbit_eV": 0.0, "dimensions_of_bonding": 3, "is_polar": false, "nearest_neighbours_Å": {"La–Ir": 2.77, "Sr–Ir": 3.09, "Ba–Sr": 4.15}, "neighbours": {"Ba": "8 Sr at 4.15 Å and 4 La at 4.37 Å [cuboctahedron]", "Sr": "2 Ir at 3.09 Å (180° apart), 4 Ba at 4.15 Å and 4 La at 4.15 Å", "La": "2 Ir at 2.77 Å (180° apart), 8 Sr at 4.15 Å and 4 Ba at 4.37 Å", "Ir": "2 La at 2.77 Å (180° apart) and 4 Sr at 3.09 Å"}, "lowest_mixture_of_other_formulas": [{"formula": "BaSr17", "space_group": "C2/m", "share_of_atoms": 0.423, "formation_energy_eV_per_atom": -0.006, "structure_is_by_analogy": true}, {"formula": "Ba6Ir", "space_group": "Pnma", "share_of_atoms": 0.206, "formation_energy_eV_per_atom": -0.181, "structure_is_from": "Alexandria"}, {"formula": "La4Ir3", "space_group": "I-43d", "share_of_atoms": 0.206, "formation_energy_eV_per_atom": -0.76, "structure_is_by_analogy": true}, {"formula": "LaIr", "space_group": "P6_3/mmc", "share_of_atoms": 0.165, "formation_energy_eV_per_atom": -0.8, "structure_is_from": "Alexandria"}], "energy_above_that_mixture_meV_per_atom": 87}, "structure": {"cell": {"a": 6.182, "c": 5.549}, "sites": [["Ba", "1a", 0, 0, 0], ["Sr", "2e", 0, 0.5, 0.5], ["La", "1c", 0.5, 0.5, 0], ["Ir", "1d", 0.5, 0.5, 0.5]], "relaxed_in": "r²SCAN", "before_relaxation": {"source": "a calculated one from the Alexandria database", "space_group": "P4/mmm", "cell": {"a": 6.164, "c": 5.57}, "sites": [["Ba", "1a", 0, 0, 0], ["Sr", "2e", 0, 0.5, 0.5], ["La", "1c", 0.5, 0.5, 0], ["Ir", "1d", 0.5, 0.5, 0.5]]}}, "notes_on_the_results": {"notes": ["The formation energy is relative to bcc Ba, fcc Sr (ferromagnetic in r²SCAN, unlike the real metal; the moments lower that metal by about 8 meV per Sr atom), double hcp La and fcc Ir.", "Only some starts reach its moments, and DFT often gives such a metal moments that the real one lacks, so this one's may not be real."]}, "run_times": {"relaxation_and_ground_state": ["The learned potential PET-MAD, first guess at the structure, which DFT may not use (5 atoms): 15 s on 4 vCPUs (AMD EPYC).", "Our DFT code, r²SCAN single point, 10 runs: from 6 s (5 atoms, 160 k-points, light settings) to 30 s (10 atoms, 80 k-points, spin-polarised, light settings) on 4 vCPUs, summing to 2.6 min.", "Our DFT code, r²SCAN relaxation, 2 runs (5 atoms): 15 s (180 k-points, 6 steps) and 22 s (384 k-points, 5 steps) on 4 vCPUs.", "Our DFT code, r²SCAN relaxation (10 atoms, 192 k-points, spin-polarised, 4 steps): 34 s on 16 vCPUs (AMD EPYC).", "Our DFT code, r²SCAN single point with band energies (10 atoms, 192 k-points, bands at 77 k-points, spin-polarised): 29 s on 16 vCPUs (AMD EPYC).", "Our DFT code, r²SCAN single point with density of states, 2 runs (10 atoms, 54 k-points, 432-point k-mesh for the density of states, spin-polarised): 27 to 44 s each on 16 vCPUs (AMD EPYC).", "Our DFT code, r²SCAN+SOC single point with density of states (10 atoms, 54 k-points, 432-point k-mesh for the density of states): 2.1 min on 16 vCPUs (AMD EPYC).", "Together these used 84 vCPU-minutes."]}}